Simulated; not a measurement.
{"formula": "ScPtSi", "space_group": "P-62m", "property": "electric field gradients and quadrupole couplings", "method": {"name": "r²SCAN", "program": "our DFT code", "known_error": "In our tests on 74 crystals, 83 quadrupole couplings of various elements lay typically 10% from the measured ones, and within 25% four times in five, though small ones can be far off."}, "notes": ["The gradients are for atoms at rest. Vzz is the tensor's principal value of largest size. A coupling is the size of eQVzz/h, for the isotope's tabulated quadrupole moment Q (Stone, IAEA, INDC(NDS)-0833, 2021). A site's number counts its element's sites in the structure's order. The gradients are calculated with harder PAW data than usual, which can change the gradients at elements other than Pt by about a tenth.", "Spin–orbit coupling is left out, which can move the gradients at and beside Pt. In our tests it moved some heavy elements' by next to nothing, and Bi's in Bi₂Se₃ by over half.", "The gradient at Pt is what is left of large parts that cancel. In our repeats of gradients over 0.3 × 10²¹ V/m² that passed our other checks, our DFT code's and VASP's sizes differed by over a quarter at 3 of 36 sites of Pd and 12 of 55 of Pt."], "caution": "Some of these results are doubtful; see the notes after them.", "values": {"sites": {"Sc": {"Vzz_1e21_V_per_m2": -0.46, "asymmetry": 0.64, "isotope": "45Sc", "quadrupole_coupling_size_MHz": 2.46, "highest_NQR_line_MHz": 0.505}, "Si1": {"Vzz_1e21_V_per_m2": -1.2, "asymmetry": 0.0}, "Si2": {"Vzz_1e21_V_per_m2": -2.78, "asymmetry": 0.0}}}, "structure": {"cell": {"a": 6.489, "c": 3.997}, "sites": [["Sc", "3f", 0.428, 0, 0], ["Pt", "3g", 0.7484, 0, 0.5], ["Si", "1a", 0, 0, 0], ["Si", "2d", "1/3", "2/3", 0.5]], "relaxed_in": "r²SCAN", "starting_structure": "a calculated one from the Alexandria database"}, "ground_state": {"method": "r²SCAN", "program": "our DFT code", "energy_above_hull_meV_per_atom": 54, "magnetic_order": "none"}, "notes_on_the_results": {"notes": ["At Pt, a coarser mesh of k-points changes the gradient by 6%.", "By Löwdin's projections, Pt's d orbitals hold 8.94 electrons, and dxy + dx²−y² − (dxz + dyz)/2 − dz² is −0.09, with z along the axis of Vzz. These counts move charge from anions to cations, so they compare only between sites with like neighbours, and to about 0.03 electron. A positive imbalance makes Vzz more positive, but uneven p orbitals, which aren't counted, often outweigh it.", "At Sc, Si1 and Si2, a coarser mesh of k-points may change the gradient by up to a quarter, or by 0.04 × 10²¹ V/m² where it is small.", "The remaining notes are on the crystal's structure and ground state.", "The crystal lies 54 meV per atom above another structure of this formula, one from the Materials Project in space group Pnma."]}, "run_times": {"this_property": ["Our DFT code, r²SCAN single point with electric field gradients (9 atoms, 3,549 k-points, 800 eV cutoff): 48 s on 16 vCPUs (Intel Xeon).", "Our DFT code, r²SCAN single point with electric field gradients (9 atoms, 1,600 k-points, 800 eV cutoff): 1.8 min on 4 vCPUs (Intel Xeon).", "Our DFT code, r²SCAN single point (9 atoms, 768 k-points): 15 s on 4 vCPUs (AMD EPYC).", "Together these used 21 vCPU-minutes."]}}